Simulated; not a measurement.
{"material": "Zr₃Ir on SiGe(110)", "family": "metallic compounds on silicon and germanium", "design": {"semiconductor": "SiGe", "face": "(110)", "contact": "Zr3Ir"}, "name": "Zr₃Ir on SiGe(110)", "semiconductor": "SiGe", "semiconductor_face": "(110)", "contact": "Zr3Ir", "contact_structure": "relaxed from COD 2020030", "contact_space_group": "I-42m", "spin": "none, so any magnetic order is left out", "terminating_element": null, "segregated_element": null, "method": "Periodic cells of alternating semiconductor and contact, each with two interfaces and its own orientation of the contact, which takes the strain. The learned potential PET-MAD chose each cell's endings and arrangement. Our DFT code then relaxed all but the semiconductor's middle in r²SCAN (PAW, 480 eV). A barrier joins r²SCAN's Fermi level to the bulk's HSE06 band edges through the electrostatic potential in that middle, with spin–orbit coupling in the valence edge. It and the interface energy are means of the cell's two interfaces. The interface energy is against the bulk semiconductor and the strained contact, whose strain energy is the learned potential's, at the chemical potentials given, which are in the middle of any range that is left free, and against the pure element for any added atoms. That with no reservoir has each cell at the potentials that favour it least, of those that the two crystals allow. A relaxation has settled once its forces are under 0.12 eV/Å and the next step promises under 0.03 eV, or once they are under 0.35 eV/Å and two steps have gained under 0.03 eV.", "check_against_measurements": {"summary": "This method failed its comparison with measurements on such contacts. Against published barriers of 12 compound contacts on Si and Ge, half of them sputtered nitrides and most with one reading, it was 0.30 eV off (root mean square). The difference between two contacts was 0.36 eV off, which is worse than the 0.26 eV of predicting none, and had the right sign in only 7 of 18 pairs that differ by 0.2 eV or more. Three of the nitrides, including the worst miss, had an amorphous layer at the interface, which the calculation lacks, but it fails without them too. SiGe and interface energies are unchecked. So these values are this method's, and aren't known to be a real contact's.", "properties": {}}, "notes": ["every interface is clean and at 0 K; the search lets the outer 3 to 4 Å of each crystal mix, which for a reactive metal can take up most or all of the contact, as that may be only 11 Å thick", "the search is short and can miss the lowest arrangement, and the barriers have no image lowering or band bending", "the k-mesh is shifted to leave out the zone's centre, so states at a band's very edge aren't sampled; a negative barrier means that the Fermi level lies in the band, and its size is rough", "VASP supplied the band edges' small steps from the k-mesh to the true extrema, and the spin–orbit shift", "SiGe is an ordered crystal, which stands for the alloy with equal parts"], "caution": "Some of these results are doubtful; see the notes after them.", "electron_barrier_eV": 0.54, "hole_barrier_eV": 0.49, "hse06_band_gap_eV": 1.03, "interface_energy_J_per_m2": -0.47, "interface_energy_with_no_reservoir_J_per_m2": -0.36, "values_are": "means over the cells", "cells_without_a_result": 0, "barrier_standard_error_eV": 0.07, "barrier_standard_error_is": "from the 0.14 eV by which such a contact's cells usually scatter", "chemical_potentials_against_the_elements_eV": {"Si": 0.01, "Ge": 0.01, "Zr": -0.38, "Ir": -1.18}, "cells": [{"contact_face": "(110)", "contact_strains_percent": [3.5, -3.6], "area_angstrom2": 87.0, "formula": "Ge50Ir16Si52Zr49", "electron_barrier_eV": 0.65, "hole_barrier_eV": 0.39, "interface_energy_J_per_m2": -0.52, "rough_electron_barriers_at_the_semiconductors_upper_and_lower_faces_from_the_field_in_its_middle_eV": [0.46, 0.83], "depth_of_the_deepest_atom_whose_bonding_differs_from_the_bulks_angstrom": 3.7, "k_mesh": [4, 2, 1], "largest_force_eV_per_angstrom": 0.091, "relaxation_settled": true, "thickest_mixed_layer_angstrom": 3.6, "contact_atoms": 65, "contact_atoms_over_3.6_angstrom_from_the_semiconductors": 32, "structure_from_the_learned_potential": {"lattice_angstrom": [[-7.841, 0.0, 0.0], [-3.921, -11.089, 0.0], [3.038, -2.353, 39.579]], "species": ["Zr", "Zr", "Zr", "Zr", "Zr", "Zr", "Ir", "Ir", "Ir", "Ir", "Zr", "Zr", "Ge", "Si", "Ge", "Si", "Ge", "Si", "Zr", "Zr", "Zr", "Si", "Zr", "Si", "Ge", "Zr", "Zr", "Ge", "Ge", "Ge", "Si", "Zr", "Si", "Ge", "Si", "Si", "Si", "Ge", "Si", "Ge", "Ge", "Si", "Ge", "Si", "Si", "Si", "Si", "Ge", "Ge", "Ge", "Ge", "Si", "Si", "Si", "Si", "Ge", "Ge", "Ge", "Ge", "Si", "Si", "Si", "Si", "Ge", "Ge", "Ge", "Ge", "Si", "Si", "Si", "Si", "Ge", "Ge", "Ge", "Ge", "Si", "Si", "Si", "Si", "Ge", "Ge", "Ge", "Ge", "Si", "Si", "Si", "Si", "Ge", "Ge", "Ge", "Ge", "Si", "Si", "Si", "Si", "Ge", "Ge", "Ge", "Ge", "Si", "Ge", "Ge", "Ge", "Si", "Si", "Ge", "Si", "Ge", "Ge", "Ge", "Si", "Si", "Si", "Ge", "Si", "Zr", "Zr", "Ge", "Ge", "Si", "Si", "Si", "Si", "Zr", "Zr", "Ir", "Ir", "Ir", "Ir", "Zr", "Zr", "Zr", "Zr", "Zr", "Zr", "Zr", "Zr", "Zr", "Zr", "Zr", "Zr", "Ir", "Ir", "Ir", "Ir", "Zr", "Zr", "Zr", "Zr", "Zr", "Zr", "Zr", "Zr", "Zr", "Zr", "Zr", "Zr", "Ir", "Ir", "Ir", "Ir", "Zr", "Zr", "Zr", "Zr", "Zr", "Zr"], "cartesian_positions_angstrom": [[-8.957, -5.309, -15.981], [-6.979, -10.847, -15.898], [-6.092, -5.581, -15.75], [-7.857, -0.308, -15.64], [-4.866, -2.245, -15.595], [-2.899, -7.879, -15.458], [-7.324, -3.058, -15.174], [-5.558, -8.702, -15.16], [-9.371, -10.202, -15.014], [-3.583, -4.795, -15.053], [-1.917, -2.709, -13.99], [-7.768, -7.59, -13.946], [-4.781, -6.716, -13.714], [-7.726, -4.804, -13.471], [-5.556, -10.951, -13.475], [-9.946, -5.806, -13.376], [-4.093, -1.2, -13.171], [-10.005, -9.005, -12.953], [-5.179, -3.862, -12.894], [-6.832, -0.685, -12.765], [-7.762, -9.868, -11.91], [-7.868, -3.048, -11.854], [-4.598, -8.98, -11.969], [-6.929, -7.456, -11.142], [-4.7, -6.331, -11.275], [-9.609, -6.926, -10.841], [-2.181, -1.401, -11.034], [-5.658, -2.218, -10.719], [-1.917, -4.06, -10.088], [-9.89, -9.536, -9.903], [-7.737, -0.131, -10.023], [-6.806, -4.888, -10.081], [-4.113, -0.057, -9.624], [-5.96, -9.698, -9.647], [-4.041, -5.123, -9.334], [-5.962, -2.968, -8.089], [-1.894, -2.823, -7.971], [-7.77, -6.749, -8.028], [-9.709, -8.229, -7.849], [-7.794, -1.372, -7.886], [-3.973, -1.55, -7.776], [-5.906, -8.27, -7.749], [-3.886, -6.938, -7.756], [-7.851, -5.555, -5.911], [-3.933, -5.502, -5.842], [-3.925, -0.043, -5.89], [0.012, 0.01, -5.913], [-9.771, -9.689, -5.906], [-5.888, -9.724, -5.856], [-5.916, -4.141, -5.908], [-1.947, -4.142, -5.912], [-5.881, -2.772, -3.921], [-1.96, -2.772, -3.921], [-5.881, -8.317, -3.921], [-9.802, -8.317, -3.921], [-7.841, -6.931, -3.921], [-3.921, -6.931, -3.921], [-3.921, -1.386, -3.921], [-7.841, -1.386, -3.921], [-3.921, 0.0, -1.96], [0.0, 0.0, -1.96], [-3.921, -5.545, -1.96], [-7.841, -5.545, -1.96], [-5.881, -4.158, -1.96], [-1.96, -4.158, -1.96], [-5.881, -9.703, -1.96], [-9.802, -9.703, -1.96], [-5.881, -8.317, 0.0], [-9.802, -8.317, 0.0], [-1.96, -2.772, 0.0], [-5.881, -2.772, 0.0], [-3.921, -1.386, 0.0], [-7.841, -1.386, 0.0], [-3.921, -6.931, 0.0], [-7.841, -6.931, 0.0], [-3.921, -5.545, 1.96], [-7.841, -5.545, 1.96], [0.0, 0.0, 1.96], [-3.921, 0.0, 1.96], [-5.881, -9.703, 1.96], [-9.802, -9.703, 1.96], [-1.96, -4.158, 1.96], [-5.881, -4.158, 1.96], [-1.96, -2.772, 3.921], [-5.881, -2.772, 3.921], [-9.802, -8.317, 3.921], [-5.881, -8.317, 3.921], [-3.921, -6.931, 3.921], [-7.841, -6.931, 3.921], [-7.841, -1.386, 3.921], [-3.921, -1.386, 3.921], [0.006, 0.011, 5.897], [-3.936, 0.001, 5.885], [-7.834, -5.562, 5.881], [-3.934, -5.552, 5.896], [-1.954, -4.181, 5.869], [-5.89, -4.168, 5.867], [-9.8, -9.691, 5.884], [-5.888, -9.713, 5.898], [-1.957, -2.697, 7.748], [-3.941, -6.972, 7.842], [-7.817, -6.943, 7.848], [-3.956, -1.402, 7.835], [-5.906, -2.789, 7.824], [-9.794, -8.304, 7.848], [-7.83, -1.343, 7.887], [-5.885, -8.375, 7.905], [-1.776, -3.915, 9.747], [-9.789, -9.694, 9.783], [-5.888, -4.158, 9.782], [-7.83, -5.53, 9.804], [-3.97, -0.062, 9.829], [-4.156, -5.838, 9.957], [-6.004, -9.676, 9.943], [-7.705, -0.154, 10.011], [-3.827, -3.365, 11.461], [-9.834, -6.219, 11.503], [-6.61, -1.79, 11.761], [-4.586, -7.285, 11.938], [-6.904, -8.344, 11.985], [-1.154, -2.997, 12.004], [-9.282, -9.047, 12.101], [-4.261, -0.695, 12.112], [-6.814, -4.854, 12.444], [-4.811, -10.36, 12.464], [-2.38, -1.445, 13.454], [-10.171, -10.93, 13.521], [-4.347, -5.319, 13.585], [-8.34, -7.042, 13.624], [-1.832, -4.597, 14.126], [-4.896, -2.648, 14.152], [-2.929, -8.13, 14.167], [-7.595, -10.045, 14.153], [-7.795, -2.05, 14.424], [-5.808, -7.58, 14.459], [-6.849, -4.865, 15.761], [-4.797, -10.4, 15.775], [-2.816, -1.76, 16.275], [-8.716, -7.328, 16.309], [-3.87, -5.323, 16.296], [-9.686, -10.904, 16.268], [-5.284, -2.716, 16.808], [-3.33, -8.262, 16.829], [-9.262, -4.3, 16.84], [-7.252, -9.884, 16.848], [-7.785, -2.048, 17.55], [-5.834, -7.601, 17.562], [-5.509, -4.427, 19.023], [-11.349, -10.026, 19.011], [-8.095, -5.582, 19.048], [-2.204, -0.029, 19.084], [-4.948, -1.051, 19.047], [-3.002, -6.585, 19.029], [-2.752, -3.31, 19.047], [-8.616, -8.883, 19.053], [-7.809, -2.095, 20.528], [-5.872, -7.636, 20.514], [-9.265, -4.333, 21.263], [-7.31, -9.896, 21.334], [-5.307, -2.738, 21.262], [-3.361, -8.304, 21.187], [-9.747, -10.906, 21.818], [-3.884, -5.31, 21.749], [-2.842, -1.751, 21.828], [-8.754, -7.347, 21.77], [-6.847, -4.891, 22.289], [-4.87, -10.384, 22.351]]}, "structure_relaxed_in_r2scan": {"lattice_angstrom": [[-7.841, 0.0, 0.0], [-3.921, -11.089, 0.0], [3.023, -2.379, 39.58]], "species": ["Zr", "Zr", "Zr", "Zr", "Zr", "Zr", "Ir", "Ir", "Ir", "Ir", "Zr", "Zr", "Ge", "Si", "Ge", "Si", "Ge", "Si", "Zr", "Zr", "Zr", "Si", "Zr", "Si", "Ge", "Zr", "Zr", "Ge", "Ge", "Ge", "Si", "Zr", "Si", "Ge", "Si", "Si", "Si", "Ge", "Si", "Ge", "Ge", "Si", "Ge", "Si", "Si", "Si", "Si", "Ge", "Ge", "Ge", "Ge", "Si", "Si", "Si", "Si", "Ge", "Ge", "Ge", "Ge", "Si", "Si", "Si", "Si", "Ge", "Ge", "Ge", "Ge", "Si", "Si", "Si", "Si", "Ge", "Ge", "Ge", "Ge", "Si", "Si", "Si", "Si", "Ge", "Ge", "Ge", "Ge", "Si", "Si", "Si", "Si", "Ge", "Ge", "Ge", "Ge", "Si", "Si", "Si", "Si", "Ge", "Ge", "Ge", "Ge", "Si", "Ge", "Ge", "Ge", "Si", "Si", "Ge", "Si", "Ge", "Ge", "Ge", "Si", "Si", "Si", "Ge", "Si", "Zr", "Zr", "Ge", "Ge", "Si", "Si", "Si", "Si", "Zr", "Zr", "Ir", "Ir", "Ir", "Ir", "Zr", "Zr", "Zr", "Zr", "Zr", "Zr", "Zr", "Zr", "Zr", "Zr", "Zr", "Zr", "Ir", "Ir", "Ir", "Ir", "Zr", "Zr", "Zr", "Zr", "Zr", "Zr", "Zr", "Zr", "Zr", "Zr", "Zr", "Zr", "Ir", "Ir", "Ir", "Ir", "Zr", "Zr", "Zr", "Zr", "Zr", "Zr"], "cartesian_positions_angstrom": [[-8.942, -5.33, -16.039], [-6.968, -10.858, -15.936], [-6.078, -5.524, -15.744], [-7.856, -0.252, -15.658], [-4.845, -2.235, -15.601], [-2.859, -7.854, -15.532], [-7.315, -3.022, -15.143], [-5.508, -8.722, -15.131], [-9.378, -10.216, -15.084], [-3.559, -4.806, -15.066], [-1.884, -2.683, -14.01], [-7.748, -7.676, -14.007], [-4.766, -6.712, -13.724], [-7.728, -4.856, -13.481], [-5.556, -10.907, -13.474], [-9.899, -5.855, -13.455], [-4.083, -1.232, -13.088], [-10.02, -9.056, -13.023], [-5.222, -3.88, -12.927], [-6.83, -0.708, -12.825], [-7.799, -9.853, -11.871], [-7.927, -3.076, -11.885], [-4.585, -8.963, -11.922], [-6.929, -7.464, -11.113], [-4.766, -6.284, -11.296], [-9.633, -6.927, -10.965], [-2.118, -1.336, -10.991], [-5.785, -2.245, -10.785], [-1.944, -4.064, -10.099], [-9.869, -9.504, -9.87], [-7.658, -0.172, -10.065], [-6.862, -4.856, -10.092], [-4.123, -0.025, -9.567], [-6.005, -9.699, -9.64], [-4.068, -5.103, -9.342], [-5.983, -3.037, -8.07], [-1.916, -2.832, -7.968], [-7.771, -6.727, -8.025], [-9.694, -8.221, -7.813], [-7.806, -1.387, -7.902], [-4.013, -1.583, -7.766], [-5.899, -8.253, -7.751], [-3.874, -6.924, -7.779], [-7.841, -5.559, -5.895], [-3.924, -5.517, -5.842], [-3.935, -0.042, -5.888], [0.005, 0.01, -5.922], [-9.782, -9.694, -5.894], [-5.894, -9.722, -5.869], [-5.906, -4.147, -5.889], [-1.941, -4.148, -5.907], [-5.881, -2.772, -3.921], [-1.96, -2.772, -3.921], [-5.881, -8.317, -3.921], [-9.802, -8.317, -3.921], [-7.841, -6.931, -3.921], [-3.921, -6.931, -3.921], [-3.921, -1.386, -3.921], [-7.841, -1.386, -3.921], [-3.921, 0.0, -1.96], [0.0, 0.0, -1.96], [-3.921, -5.545, -1.96], [-7.841, -5.545, -1.96], [-5.881, -4.158, -1.96], [-1.96, -4.158, -1.96], [-5.881, -9.703, -1.96], [-9.802, -9.703, -1.96], [-5.881, -8.317, 0.0], [-9.802, -8.317, 0.0], [-1.96, -2.772, 0.0], [-5.881, -2.772, 0.0], [-3.921, -1.386, 0.0], [-7.841, -1.386, 0.0], [-3.921, -6.931, 0.0], [-7.841, -6.931, 0.0], [-3.921, -5.545, 1.96], [-7.841, -5.545, 1.96], [0.0, 0.0, 1.96], [-3.921, 0.0, 1.96], [-5.881, -9.703, 1.96], [-9.802, -9.703, 1.96], [-1.96, -4.158, 1.96], [-5.881, -4.158, 1.96], [-1.96, -2.772, 3.921], [-5.881, -2.772, 3.921], [-9.802, -8.317, 3.921], [-5.881, -8.317, 3.921], [-3.921, -6.931, 3.921], [-7.841, -6.931, 3.921], [-7.841, -1.386, 3.921], [-3.921, -1.386, 3.921], [0.024, 0.03, 5.885], [-3.928, 0.015, 5.874], [-7.836, -5.564, 5.886], [-3.928, -5.547, 5.905], [-1.95, -4.172, 5.872], [-5.891, -4.168, 5.866], [-9.788, -9.673, 5.884], [-5.881, -9.702, 5.902], [-1.933, -2.672, 7.735], [-3.928, -6.956, 7.865], [-7.811, -6.929, 7.863], [-3.935, -1.385, 7.82], [-5.883, -2.773, 7.804], [-9.79, -8.3, 7.86], [-7.811, -1.316, 7.879], [-5.877, -8.364, 7.911], [-1.748, -3.878, 9.731], [-9.791, -9.704, 9.791], [-5.872, -4.138, 9.771], [-7.814, -5.481, 9.786], [-3.97, -0.063, 9.812], [-4.211, -5.888, 10.008], [-6.038, -9.635, 9.968], [-7.681, -0.206, 10.045], [-3.769, -3.477, 11.471], [-9.82, -6.169, 11.479], [-6.569, -1.904, 11.811], [-4.612, -7.294, 11.957], [-6.912, -8.434, 12.008], [-1.122, -3.059, 12.002], [-9.327, -9.022, 12.085], [-4.25, -0.788, 12.062], [-6.807, -4.893, 12.462], [-4.805, -10.414, 12.463], [-2.385, -1.493, 13.45], [-10.142, -10.94, 13.502], [-4.338, -5.372, 13.619], [-8.336, -7.061, 13.582], [-1.822, -4.618, 14.148], [-4.883, -2.68, 14.141], [-2.949, -8.104, 14.15], [-7.609, -10.139, 14.099], [-7.792, -2.097, 14.432], [-5.827, -7.655, 14.467], [-6.832, -4.881, 15.754], [-4.801, -10.423, 15.787], [-2.801, -1.772, 16.28], [-8.689, -7.346, 16.299], [-3.905, -5.333, 16.33], [-9.723, -10.897, 16.278], [-5.28, -2.714, 16.773], [-3.316, -8.276, 16.806], [-9.276, -4.356, 16.805], [-7.274, -9.922, 16.79], [-7.8, -2.068, 17.524], [-5.841, -7.632, 17.532], [-5.5, -4.371, 19.025], [-11.351, -9.981, 19.004], [-8.068, -5.595, 19.04], [-2.186, -0.058, 19.044], [-4.94, -1.027, 19.036], [-2.992, -6.596, 19.02], [-2.72, -3.3, 19.03], [-8.604, -8.873, 19.025], [-7.834, -2.12, 20.526], [-5.904, -7.641, 20.507], [-9.281, -4.397, 21.28], [-7.33, -9.941, 21.315], [-5.304, -2.741, 21.279], [-3.375, -8.301, 21.221], [-9.776, -10.904, 21.774], [-3.921, -5.315, 21.722], [-2.829, -1.764, 21.766], [-8.754, -7.351, 21.728], [-6.85, -4.917, 22.278], [-4.872, -10.419, 22.305]]}}, {"contact_face": "(211)", "contact_strains_percent": [3.3, -6.5], "area_angstrom2": 87.0, "formula": "Ge55Ir12Si54Zr40", "electron_barrier_eV": 0.5, "hole_barrier_eV": 0.54, "interface_energy_J_per_m2": -0.6, "rough_electron_barriers_at_the_semiconductors_upper_and_lower_faces_from_the_field_in_its_middle_eV": [0.32, 0.67], "k_mesh": [4, 2, 1], "largest_force_eV_per_angstrom": 0.107, "relaxation_settled": true, "thickest_mixed_layer_angstrom": 3.8, "contact_atoms": 52, "contact_atoms_over_3.6_angstrom_from_the_semiconductors": 15, "structure_from_the_learned_potential": {"lattice_angstrom": [[-7.841, 0.0, 0.0], [-3.921, -11.089, 0.0], [-0.755, -4.389, 37.962]], "species": ["Zr", "Zr", "Zr", "Zr", "Zr", "Zr", "Zr", "Si", "Zr", "Si", "Ir", "Ir", "Ir", "Si", "Ge", "Zr", "Si", "Ge", "Zr", "Zr", "Ge", "Zr", "Ge", "Zr", "Zr", "Ge", "Si", "Si", "Ge", "Ge", "Si", "Ge", "Si", "Si", "Si", "Ge", "Ge", "Si", "Si", "Ge", "Ge", "Si", "Si", "Si", "Si", "Ge", "Ge", "Ge", "Ge", "Si", "Si", "Si", "Si", "Ge", "Ge", "Ge", "Ge", "Si", "Si", "Si", "Si", "Ge", "Ge", "Ge", "Ge", "Si", "Si", "Si", "Si", "Ge", "Ge", "Ge", "Ge", "Si", "Si", "Si", "Si", "Ge", "Ge", "Ge", "Ge", "Si", "Si", "Si", "Si", "Ge", "Ge", "Ge", "Ge", "Si", "Si", "Si", "Si", "Ge", "Ge", "Ge", "Ge", "Si", "Ge", "Si", "Ge", "Ge", "Ge", "Si", "Si", "Ge", "Si", "Ge", "Si", "Si", "Ge", "Si", "Ge", "Si", "Ge", "Ge", "Si", "Zr", "Ge", "Si", "Zr", "Ge", "Si", "Zr", "Ge", "Ge", "Ir", "Zr", "Zr", "Si", "Zr", "Ge", "Zr", "Zr", "Si", "Zr", "Zr", "Ir", "Ir", "Zr", "Zr", "Zr", "Ir", "Zr", "Ir", "Zr", "Zr", "Zr", "Zr", "Zr", "Zr", "Zr", "Zr", "Ir", "Zr", "Ir", "Zr", "Zr", "Ir", "Zr", "Ir"], "cartesian_positions_angstrom": [[-5.028, -8.763, -15.926], [-2.346, -1.024, -15.873], [-7.159, -0.354, -15.563], [-5.718, -5.422, -15.576], [-8.324, -3.557, -15.424], [-2.847, -6.392, -14.723], [-7.98, -9.71, -14.575], [-8.015, -6.47, -14.552], [-5.315, -2.284, -14.473], [-2.864, -9.14, -14.011], [-2.913, -3.305, -14.242], [-5.087, -10.296, -13.66], [-6.982, -4.598, -13.187], [-4.566, -4.754, -13.172], [-3.147, -0.858, -13.067], [-0.562, -1.871, -12.783], [-1.545, -4.728, -12.892], [-6.618, -8.735, -12.29], [-9.717, -11.116, -12.171], [-9.043, -7.572, -12.197], [-5.995, -2.787, -11.655], [-4.08, -8.797, -11.552], [-3.428, -6.115, -11.516], [-6.236, -6.149, -11.152], [-3.269, -2.985, -11.214], [-8.222, -3.851, -10.753], [-3.981, -0.21, -9.921], [-0.024, -0.222, -10.192], [-9.688, -9.541, -9.897], [-5.977, -9.847, -9.859], [-8.677, -6.107, -9.876], [-5.359, -4.147, -9.529], [-2.829, -4.929, -9.259], [-2.088, -2.889, -7.979], [-5.781, -8.299, -7.971], [-7.921, -1.426, -8.015], [-3.959, -1.355, -7.79], [-9.746, -8.377, -7.795], [-5.907, -2.723, -7.755], [-7.778, -6.968, -7.829], [-3.788, -6.845, -7.875], [-7.848, -5.542, -5.891], [-3.921, -5.546, -5.86], [-3.878, 0.041, -5.864], [-0.032, -0.062, -5.964], [-9.818, -9.765, -5.858], [-5.835, -9.649, -5.928], [-5.893, -4.164, -5.852], [-1.968, -4.143, -5.895], [-5.881, -2.772, -3.921], [-1.96, -2.772, -3.921], [-5.881, -8.317, -3.921], [-9.802, -8.317, -3.921], [-7.841, -6.931, -3.921], [-3.921, -6.931, -3.921], [-3.921, -1.386, -3.921], [-7.841, -1.386, -3.921], [-3.921, 0.0, -1.96], [0.0, 0.0, -1.96], [-3.921, -5.545, -1.96], [-7.841, -5.545, -1.96], [-5.881, -4.158, -1.96], [-1.96, -4.158, -1.96], [-5.881, -9.703, -1.96], [-9.802, -9.703, -1.96], [-5.881, -8.317, 0.0], [-9.802, -8.317, 0.0], [-1.96, -2.772, 0.0], [-5.881, -2.772, 0.0], [-3.921, -1.386, 0.0], [-7.841, -1.386, 0.0], [-3.921, -6.931, 0.0], [-7.841, -6.931, 0.0], [-3.921, -5.545, 1.96], [-7.841, -5.545, 1.96], [0.0, 0.0, 1.96], [-3.921, 0.0, 1.96], [-5.881, -9.703, 1.96], [-9.802, -9.703, 1.96], [-1.96, -4.158, 1.96], [-5.881, -4.158, 1.96], [-1.96, -2.772, 3.921], [-5.881, -2.772, 3.921], [-9.802, -8.317, 3.921], [-5.881, -8.317, 3.921], [-3.921, -6.931, 3.921], [-7.841, -6.931, 3.921], [-7.841, -1.386, 3.921], [-3.921, -1.386, 3.921], [0.002, -0.026, 5.918], [-3.934, -0.008, 5.872], [-7.843, -5.529, 5.868], [-3.92, -5.538, 5.89], [-1.961, -4.146, 5.902], [-5.883, -4.154, 5.907], [-9.805, -9.707, 5.879], [-5.882, -9.734, 5.848], [-5.878, -8.279, 7.736], [-3.936, -1.422, 7.808], [-9.775, -8.288, 7.812], [-3.916, -6.938, 7.845], [-7.826, -6.894, 7.827], [-7.876, -1.414, 7.919], [-1.997, -2.798, 7.903], [-5.9, -2.782, 7.909], [-5.929, -9.714, 9.62], [-3.927, -0.04, 9.745], [-9.775, -9.676, 9.74], [-7.802, -5.455, 9.762], [-7.834, 0.035, 9.861], [-2.045, -4.236, 9.824], [-3.966, -5.663, 9.868], [-5.823, -3.926, 10.006], [-6.301, -8.236, 11.498], [-3.893, -1.424, 11.683], [-8.383, -6.624, 11.755], [-9.642, -8.611, 11.884], [-5.787, -5.732, 11.956], [-6.966, -0.541, 12.044], [-2.6, -3.474, 12.074], [-5.712, -10.8, 12.303], [-3.3, -6.725, 12.331], [-8.297, -2.77, 12.949], [-5.67, -2.606, 13.275], [-4.99, -8.524, 13.528], [-7.955, -10.873, 13.921], [-3.788, -4.676, 13.84], [-7.624, -8.151, 14.018], [-9.042, -5.245, 14.076], [-0.325, -0.815, 14.265], [-10.478, -9.674, 14.207], [-6.256, -5.174, 14.556], [-2.676, -2.25, 14.628], [-4.244, -6.946, 15.565], [-5.082, -1.186, 15.649], [-7.589, -2.92, 15.829], [-5.787, -10.434, 15.912], [-7.133, -0.119, 16.377], [-9.65, -7.246, 16.332], [-4.834, -3.823, 16.495], [-7.273, -6.24, 16.816], [-2.066, -4.488, 17.104], [-3.259, -1.448, 17.284], [-8.522, -9.482, 17.046], [-6.037, -8.386, 17.713], [-3.638, -9.329, 18.104], [-0.915, -1.725, 18.484], [-5.698, -1.105, 18.389], [-4.41, -6.055, 18.672], [-6.921, -4.21, 18.971], [-6.651, -10.614, 19.38], [-9.519, -6.893, 19.294], [-3.852, -3.11, 19.694], [-1.491, -4.112, 20.131], [-6.896, -7.414, 20.25], [-0.249, 0.137, 20.526], [-9.446, -9.988, 20.549], [-4.153, -8.215, 21.012], [-5.523, -5.101, 21.118], [-6.754, -2.103, 21.136], [-4.189, -1.035, 21.423]]}, "structure_relaxed_in_r2scan": {"lattice_angstrom": [[-7.841, 0.0, 0.0], [-3.921, -11.089, 0.0], [-0.75, -4.457, 38.04]], "species": ["Zr", "Zr", "Zr", "Zr", "Zr", "Zr", "Zr", "Si", "Zr", "Si", "Ir", "Ir", "Ir", "Si", "Ge", "Zr", "Si", "Ge", "Zr", "Zr", "Ge", "Zr", "Ge", "Zr", "Zr", "Ge", "Si", "Si", "Ge", "Ge", "Si", "Ge", "Si", "Si", "Si", "Ge", "Ge", "Si", "Si", "Ge", "Ge", "Si", "Si", "Si", "Si", "Ge", "Ge", "Ge", "Ge", "Si", "Si", "Si", "Si", "Ge", "Ge", "Ge", "Ge", "Si", "Si", "Si", "Si", "Ge", "Ge", "Ge", "Ge", "Si", "Si", "Si", "Si", "Ge", "Ge", "Ge", "Ge", "Si", "Si", "Si", "Si", "Ge", "Ge", "Ge", "Ge", "Si", "Si", "Si", "Si", "Ge", "Ge", "Ge", "Ge", "Si", "Si", "Si", "Si", "Ge", "Ge", "Ge", "Ge", "Si", "Ge", "Si", "Ge", "Ge", "Ge", "Si", "Si", "Ge", "Si", "Ge", "Si", "Si", "Ge", "Si", "Ge", "Si", "Ge", "Ge", "Si", "Zr", "Ge", "Si", "Zr", "Ge", "Si", "Zr", "Ge", "Ge", "Ir", "Zr", "Zr", "Si", "Zr", "Ge", "Zr", "Zr", "Si", "Zr", "Zr", "Ir", "Ir", "Zr", "Zr", "Zr", "Ir", "Zr", "Ir", "Zr", "Zr", "Zr", "Zr", "Zr", "Zr", "Zr", "Zr", "Ir", "Zr", "Ir", "Zr", "Zr", "Ir", "Zr", "Ir"], "cartesian_positions_angstrom": [[-5.004, -8.766, -15.981], [-2.437, -1.08, -15.987], [-7.206, -0.431, -15.626], [-5.738, -5.419, -15.654], [-8.354, -3.572, -15.48], [-2.893, -6.413, -14.812], [-7.91, -9.71, -14.553], [-8.021, -6.544, -14.591], [-5.397, -2.389, -14.446], [-2.855, -9.257, -14.037], [-2.986, -3.432, -14.381], [-5.167, -10.314, -13.704], [-7.051, -4.719, -13.211], [-4.643, -4.837, -13.199], [-3.182, -0.967, -13.185], [-0.608, -1.871, -12.844], [-1.593, -4.791, -12.988], [-6.674, -8.8, -12.22], [-9.681, -11.164, -12.15], [-9.084, -7.598, -12.281], [-6.074, -2.85, -11.68], [-4.077, -8.842, -11.616], [-3.46, -6.166, -11.564], [-6.258, -6.228, -11.131], [-3.375, -3.071, -11.362], [-8.274, -3.883, -10.844], [-3.944, -0.276, -9.919], [0.013, -0.261, -10.208], [-9.676, -9.588, -9.921], [-5.956, -9.878, -9.865], [-8.769, -6.096, -9.951], [-5.36, -4.194, -9.538], [-2.831, -4.82, -9.233], [-2.071, -2.907, -7.885], [-5.783, -8.288, -7.983], [-7.915, -1.444, -8.017], [-3.94, -1.374, -7.782], [-9.754, -8.353, -7.842], [-5.893, -2.736, -7.762], [-7.78, -6.936, -7.896], [-3.794, -6.801, -7.894], [-7.84, -5.558, -5.901], [-3.915, -5.55, -5.849], [-3.879, 0.044, -5.872], [-0.027, -0.051, -5.967], [-9.817, -9.743, -5.883], [-5.833, -9.643, -5.93], [-5.888, -4.168, -5.853], [-1.955, -4.162, -5.845], [-5.881, -2.772, -3.921], [-1.96, -2.772, -3.921], [-5.881, -8.317, -3.921], [-9.802, -8.317, -3.921], [-7.841, -6.931, -3.921], [-3.921, -6.931, -3.921], [-3.921, -1.386, -3.921], [-7.841, -1.386, -3.921], [-3.921, 0.0, -1.96], [0.0, 0.0, -1.96], [-3.921, -5.545, -1.96], [-7.841, -5.545, -1.96], [-5.881, -4.158, -1.96], [-1.96, -4.158, -1.96], [-5.881, -9.703, -1.96], [-9.802, -9.703, -1.96], [-5.881, -8.317, 0.0], [-9.802, -8.317, 0.0], [-1.96, -2.772, 0.0], [-5.881, -2.772, 0.0], [-3.921, -1.386, 0.0], [-7.841, -1.386, 0.0], [-3.921, -6.931, 0.0], [-7.841, -6.931, 0.0], [-3.921, -5.545, 1.96], [-7.841, -5.545, 1.96], [0.0, 0.0, 1.96], [-3.921, 0.0, 1.96], [-5.881, -9.703, 1.96], [-9.802, -9.703, 1.96], [-1.96, -4.158, 1.96], [-5.881, -4.158, 1.96], [-1.96, -2.772, 3.921], [-5.881, -2.772, 3.921], [-9.802, -8.317, 3.921], [-5.881, -8.317, 3.921], [-3.921, -6.931, 3.921], [-7.841, -6.931, 3.921], [-7.841, -1.386, 3.921], [-3.921, -1.386, 3.921], [-0.005, 0.004, 5.894], [-3.929, 0.006, 5.878], [-7.84, -5.509, 5.863], [-3.912, -5.538, 5.887], [-1.963, -4.127, 5.911], [-5.87, -4.135, 5.886], [-9.806, -9.7, 5.88], [-5.89, -9.721, 5.855], [-5.892, -8.28, 7.755], [-3.896, -1.314, 7.88], [-9.778, -8.302, 7.822], [-3.924, -6.952, 7.827], [-7.844, -6.902, 7.8], [-7.867, -1.338, 7.896], [-1.977, -2.73, 7.893], [-5.883, -2.676, 7.807], [-5.86, -9.541, 9.769], [-3.863, 0.021, 9.9], [-9.748, -9.616, 9.827], [-7.884, -5.494, 9.713], [-7.795, 0.087, 9.854], [-2.075, -4.215, 9.769], [-4.048, -5.548, 9.733], [-5.884, -3.891, 9.812], [-5.982, -8.044, 11.758], [-3.774, -1.539, 11.768], [-8.33, -6.778, 11.737], [-9.934, -8.51, 11.966], [-6.083, -5.329, 11.937], [-6.934, -0.407, 12.061], [-2.477, -3.726, 12.079], [-5.681, -10.752, 12.268], [-3.692, -6.659, 11.949], [-8.129, -3.47, 13.11], [-5.715, -2.323, 13.507], [-4.994, -8.809, 13.902], [-7.9, -10.847, 13.837], [-3.998, -4.756, 13.732], [-7.553, -8.128, 14.103], [-9.35, -5.626, 14.218], [-0.326, -1.115, 14.054], [-10.418, -9.835, 14.34], [-6.45, -5.206, 14.623], [-2.706, -2.382, 14.39], [-4.337, -6.911, 15.604], [-4.706, -1.045, 15.744], [-7.922, -3.133, 15.883], [-5.744, -10.733, 15.88], [-6.992, -0.605, 16.252], [-9.787, -7.378, 16.413], [-4.975, -3.765, 16.454], [-7.337, -6.362, 16.899], [-2.18, -4.571, 17.214], [-3.05, -1.658, 17.347], [-8.44, -9.548, 17.144], [-5.967, -8.528, 17.667], [-3.574, -9.479, 17.942], [-0.77, -1.852, 18.601], [-5.592, -1.165, 18.443], [-4.454, -6.137, 18.651], [-6.937, -4.31, 19.05], [-6.566, -10.687, 19.411], [-9.567, -6.955, 19.378], [-3.83, -3.183, 19.691], [-1.523, -4.224, 20.198], [-6.896, -7.538, 20.27], [-0.222, -0.016, 20.492], [-9.41, -10.077, 20.49], [-4.148, -8.332, 20.905], [-5.577, -5.198, 21.142], [-6.692, -2.238, 21.242], [-4.163, -1.122, 21.463]]}}, {"contact_face": "(211)", "contact_strains_percent": [3.3, -6.5], "area_angstrom2": 87.0, "formula": "Ge57Ir12Si56Zr37", "electron_barrier_eV": 0.51, "hole_barrier_eV": 0.52, "interface_energy_J_per_m2": -0.53, "rough_electron_barriers_at_the_semiconductors_upper_and_lower_faces_from_the_field_in_its_middle_eV": [0.46, 0.56], "k_mesh": [4, 2, 1], "largest_force_eV_per_angstrom": 0.102, "relaxation_settled": true, "thickest_mixed_layer_angstrom": 3.9, "contact_atoms": 49, "contact_atoms_over_3.6_angstrom_from_the_semiconductors": 13, "structure_from_the_learned_potential": {"lattice_angstrom": [[-7.841, 0.0, 0.0], [-3.921, -11.089, 0.0], [-2.647, 0.622, 38.327]], "species": ["Zr", "Zr", "Zr", "Zr", "Ir", "Ir", "Zr", "Zr", "Zr", "Ge", "Ir", "Zr", "Si", "Ir", "Ge", "Ge", "Zr", "Zr", "Zr", "Si", "Ge", "Si", "Si", "Ge", "Zr", "Si", "Ge", "Ge", "Si", "Si", "Ge", "Si", "Ge", "Si", "Ge", "Ge", "Si", "Ge", "Si", "Ge", "Si", "Ge", "Si", "Si", "Si", "Ge", "Ge", "Si", "Ge", "Si", "Si", "Si", "Si", "Ge", "Ge", "Ge", "Ge", "Si", "Si", "Si", "Si", "Ge", "Ge", "Ge", "Ge", "Si", "Si", "Si", "Si", "Ge", "Ge", "Ge", "Ge", "Si", "Si", "Si", "Si", "Ge", "Ge", "Ge", "Ge", "Si", "Si", "Si", "Si", "Ge", "Ge", "Ge", "Ge", "Si", "Si", "Si", "Si", "Ge", "Ge", "Ge", "Ge", "Si", "Si", "Si", "Si", "Ge", "Ge", "Ge", "Ge", "Ge", "Si", "Si", "Ge", "Ge", "Si", "Si", "Ge", "Si", "Si", "Ge", "Ge", "Ge", "Si", "Ge", "Zr", "Si", "Si", "Ge", "Ge", "Zr", "Si", "Zr", "Zr", "Zr", "Ge", "Si", "Zr", "Ir", "Ge", "Zr", "Ir", "Si", "Zr", "Ir", "Zr", "Ir", "Zr", "Zr", "Zr", "Zr", "Zr", "Zr", "Zr", "Zr", "Ir", "Zr", "Ir", "Zr", "Zr", "Ir", "Zr", "Ir", "Zr", "Zr", "Zr", "Zr"], "cartesian_positions_angstrom": [[-9.532, -9.025, -17.951], [-6.884, -6.555, -17.766], [-2.091, -2.795, -17.835], [-4.703, -10.35, -17.441], [-7.09, -9.305, -17.047], [-4.612, -2.274, -17.103], [-9.383, -6.02, -16.615], [-6.929, -3.528, -16.327], [-4.298, -5.169, -16.006], [-3.016, -0.525, -16.083], [-3.124, -8.301, -15.733], [-5.831, -0.073, -15.763], [-5.465, -7.977, -15.713], [-0.647, -1.333, -15.805], [-1.854, -3.652, -15.294], [-6.9, -5.985, -15.095], [-8.03, -8.226, -14.241], [-5.1, -10.324, -14.112], [-4.069, -2.416, -14.134], [-6.917, -1.919, -14.077], [-2.74, -6.435, -14.007], [-5.925, -4.236, -13.695], [-7.859, -10.86, -13.715], [-10.376, -9.568, -13.582], [-8.533, -4.682, -13.148], [-5.765, -8.469, -12.036], [-8.109, -1.18, -11.932], [-3.861, -6.978, -11.802], [-2.125, -2.736, -11.823], [-6.004, -2.688, -11.806], [-7.729, -7.01, -11.752], [-9.738, -8.35, -11.613], [-4.038, -1.225, -11.635], [-3.931, -5.54, -9.888], [-5.826, -9.653, -9.887], [-1.99, -4.153, -9.86], [-7.835, -5.544, -9.857], [-5.876, -4.136, -9.841], [-7.84, -0.029, -9.81], [-9.795, -9.766, -9.715], [-7.785, -11.025, -9.68], [-3.939, -6.901, -7.883], [-5.882, -8.306, -7.888], [-5.872, -2.777, -7.854], [-1.931, -2.814, -7.849], [-7.846, -6.924, -7.862], [-7.836, -1.402, -7.846], [-9.822, -8.296, -7.832], [-3.882, -1.423, -7.808], [-7.835, -5.549, -5.888], [-3.923, -5.548, -5.892], [-3.914, 0.006, -5.876], [-0.002, 0.001, -5.889], [-9.802, -9.698, -5.88], [-5.877, -9.688, -5.904], [-5.876, -4.159, -5.885], [-1.954, -4.173, -5.876], [-5.881, -2.772, -3.921], [-1.96, -2.772, -3.921], [-5.881, -8.317, -3.921], [-9.802, -8.317, -3.921], [-7.841, -6.931, -3.921], [-3.921, -6.931, -3.921], [-3.921, -1.386, -3.921], [-7.841, -1.386, -3.921], [-3.921, 0.0, -1.96], [0.0, 0.0, -1.96], [-3.921, -5.545, -1.96], [-7.841, -5.545, -1.96], [-5.881, -4.158, -1.96], [-1.96, -4.158, -1.96], [-5.881, -9.703, -1.96], [-9.802, -9.703, -1.96], [-5.881, -8.317, 0.0], [-9.802, -8.317, 0.0], [-1.96, -2.772, 0.0], [-5.881, -2.772, 0.0], [-3.921, -1.386, 0.0], [-7.841, -1.386, 0.0], [-3.921, -6.931, 0.0], [-7.841, -6.931, 0.0], [-3.921, -5.545, 1.96], [-7.841, -5.545, 1.96], [0.0, 0.0, 1.96], [-3.921, 0.0, 1.96], [-5.881, -9.703, 1.96], [-9.802, -9.703, 1.96], [-1.96, -4.158, 1.96], [-5.881, -4.158, 1.96], [-1.96, -2.772, 3.921], [-5.881, -2.772, 3.921], [-9.802, -8.317, 3.921], [-5.881, -8.317, 3.921], [-3.921, -6.931, 3.921], [-7.841, -6.931, 3.921], [-7.841, -1.386, 3.921], [-3.921, -1.386, 3.921], [-0.012, -0.008, 5.906], [-3.902, 0.048, 5.82], [-7.861, -5.6, 5.934], [-3.929, -5.547, 5.897], [-1.95, -4.174, 5.91], [-5.919, -4.199, 5.862], [-9.811, -9.709, 5.87], [-5.856, -9.676, 5.888], [-3.925, -1.422, 7.66], [-5.914, -2.728, 7.75], [-9.743, -8.318, 7.843], [-3.928, -6.967, 7.862], [-7.879, -1.366, 7.893], [-5.934, -8.357, 7.908], [-1.981, -2.797, 7.898], [-7.805, -6.845, 8.024], [-4.061, -0.148, 9.649], [-4.002, -5.42, 9.761], [-9.83, -9.647, 9.855], [-5.824, -3.782, 9.866], [-6.026, -9.835, 9.876], [-7.865, -0.055, 9.989], [-2.14, -3.72, 10.139], [-9.349, -6.741, 10.355], [-7.826, -4.573, 10.978], [-6.852, -7.767, 10.966], [-4.926, -1.72, 11.224], [-4.705, -6.831, 11.663], [-1.978, -1.21, 11.788], [-6.93, -0.433, 12.245], [-8.281, -9.687, 12.282], [-4.167, -4.22, 12.353], [-5.047, -9.368, 12.69], [-10.114, -7.621, 12.774], [-7.876, -3.546, 13.103], [-7.222, -6.306, 13.269], [-1.988, -5.332, 13.713], [-2.356, -2.793, 13.978], [-4.916, -1.591, 13.93], [-10.547, -9.764, 14.01], [-6.652, -10.806, 14.279], [-7.913, -1.14, 14.596], [-6.066, -4.028, 14.66], [-4.486, -7.023, 14.553], [-6.776, -8.402, 15.068], [-9.333, -7.384, 15.514], [-8.503, -3.955, 15.887], [-3.67, -4.447, 15.776], [-8.935, -10.508, 16.044], [-2.649, -1.386, 16.451], [-6.542, -6.065, 16.744], [-3.979, -9.647, 16.45], [-5.632, -2.45, 17.086], [-8.018, -1.32, 17.403], [-6.43, -9.117, 17.782], [-9.069, -5.727, 17.875], [-3.837, -6.728, 17.871], [-9.205, -8.383, 18.503], [-4.049, -0.322, 18.488], [-2.765, -3.584, 18.648], [-5.168, -4.655, 19.096], [-7.614, -3.527, 19.297], [-10.489, -10.926, 19.322], [-1.645, -0.768, 19.649], [-6.8, -6.712, 19.95]]}, "structure_relaxed_in_r2scan": {"lattice_angstrom": [[-7.841, 0.0, 0.0], [-3.921, -11.089, 0.0], [-2.596, 0.639, 38.321]], "species": ["Zr", "Zr", "Zr", "Zr", "Ir", "Ir", "Zr", "Zr", "Zr", "Ge", "Ir", "Zr", "Si", "Ir", "Ge", "Ge", "Zr", "Zr", "Zr", "Si", "Ge", "Si", "Si", "Ge", "Zr", "Si", "Ge", "Ge", "Si", "Si", "Ge", "Si", "Ge", "Si", "Ge", "Ge", "Si", "Ge", "Si", "Ge", "Si", "Ge", "Si", "Si", "Si", "Ge", "Ge", "Si", "Ge", "Si", "Si", "Si", "Si", "Ge", "Ge", "Ge", "Ge", "Si", "Si", "Si", "Si", "Ge", "Ge", "Ge", "Ge", "Si", "Si", "Si", "Si", "Ge", "Ge", "Ge", "Ge", "Si", "Si", "Si", "Si", "Ge", "Ge", "Ge", "Ge", "Si", "Si", "Si", "Si", "Ge", "Ge", "Ge", "Ge", "Si", "Si", "Si", "Si", "Ge", "Ge", "Ge", "Ge", "Si", "Si", "Si", "Si", "Ge", "Ge", "Ge", "Ge", "Ge", "Si", "Si", "Ge", "Ge", "Si", "Si", "Ge", "Si", "Si", "Ge", "Ge", "Ge", "Si", "Ge", "Zr", "Si", "Si", "Ge", "Ge", "Zr", "Si", "Zr", "Zr", "Zr", "Ge", "Si", "Zr", "Ir", "Ge", "Zr", "Ir", "Si", "Zr", "Ir", "Zr", "Ir", "Zr", "Zr", "Zr", "Zr", "Zr", "Zr", "Zr", "Zr", "Ir", "Zr", "Ir", "Zr", "Zr", "Ir", "Zr", "Ir", "Zr", "Zr", "Zr", "Zr"], "cartesian_positions_angstrom": [[-9.575, -9.054, -17.99], [-6.9, -6.601, -17.822], [-2.155, -2.825, -17.868], [-4.729, -10.305, -17.355], [-7.147, -9.357, -17.002], [-4.592, -2.385, -16.946], [-9.397, -6.03, -16.658], [-7.014, -3.569, -16.441], [-4.31, -5.161, -15.944], [-3.021, -0.556, -16.018], [-3.191, -8.375, -15.749], [-5.812, -0.019, -15.827], [-5.521, -7.982, -15.69], [-0.664, -1.404, -15.795], [-1.912, -3.673, -15.34], [-6.96, -5.983, -15.148], [-8.069, -8.221, -14.244], [-5.173, -10.321, -14.062], [-4.051, -2.446, -14.099], [-6.86, -1.82, -14.158], [-2.746, -6.596, -14.058], [-6.06, -4.165, -13.728], [-7.901, -10.879, -13.7], [-10.424, -9.618, -13.546], [-8.663, -4.797, -13.22], [-5.72, -8.443, -12.042], [-8.084, -1.164, -11.912], [-3.822, -6.944, -11.777], [-2.083, -2.743, -11.822], [-6.026, -2.668, -11.809], [-7.733, -7.022, -11.75], [-9.746, -8.371, -11.582], [-4.01, -1.248, -11.629], [-3.928, -5.496, -9.871], [-5.812, -9.626, -9.888], [-1.978, -4.127, -9.846], [-7.837, -5.553, -9.843], [-5.903, -4.114, -9.849], [-7.838, -0.022, -9.785], [-9.79, -9.777, -9.697], [-7.77, -11.014, -9.687], [-3.934, -6.89, -7.883], [-5.874, -8.297, -7.879], [-5.87, -2.767, -7.853], [-1.922, -2.801, -7.831], [-7.843, -6.92, -7.853], [-7.834, -1.392, -7.83], [-9.817, -8.291, -7.827], [-3.877, -1.415, -7.819], [-7.83, -5.545, -5.882], [-3.918, -5.544, -5.89], [-3.911, 0.004, -5.88], [-0.0, 0.006, -5.88], [-9.802, -9.695, -5.879], [-5.876, -9.687, -5.902], [-5.872, -4.153, -5.887], [-1.952, -4.173, -5.871], [-5.881, -2.772, -3.921], [-1.96, -2.772, -3.921], [-5.881, -8.317, -3.921], [-9.802, -8.317, -3.921], [-7.841, -6.931, -3.921], [-3.921, -6.931, -3.921], [-3.921, -1.386, -3.921], [-7.841, -1.386, -3.921], [-3.921, 0.0, -1.96], [0.0, 0.0, -1.96], [-3.921, -5.545, -1.96], [-7.841, -5.545, -1.96], [-5.881, -4.158, -1.96], [-1.96, -4.158, -1.96], [-5.881, -9.703, -1.96], [-9.802, -9.703, -1.96], [-5.881, -8.317, 0.0], [-9.802, -8.317, 0.0], [-1.96, -2.772, 0.0], [-5.881, -2.772, 0.0], [-3.921, -1.386, 0.0], [-7.841, -1.386, 0.0], [-3.921, -6.931, 0.0], [-7.841, -6.931, 0.0], [-3.921, -5.545, 1.96], [-7.841, -5.545, 1.96], [0.0, 0.0, 1.96], [-3.921, 0.0, 1.96], [-5.881, -9.703, 1.96], [-9.802, -9.703, 1.96], [-1.96, -4.158, 1.96], [-5.881, -4.158, 1.96], [-1.96, -2.772, 3.921], [-5.881, -2.772, 3.921], [-9.802, -8.317, 3.921], [-5.881, -8.317, 3.921], [-3.921, -6.931, 3.921], [-7.841, -6.931, 3.921], [-7.841, -1.386, 3.921], [-3.921, -1.386, 3.921], [0.004, -0.007, 5.897], [-3.895, 0.047, 5.814], [-7.841, -5.603, 5.943], [-3.918, -5.548, 5.891], [-1.936, -4.176, 5.917], [-5.904, -4.198, 5.859], [-9.802, -9.701, 5.868], [-5.848, -9.688, 5.876], [-3.898, -1.414, 7.659], [-5.875, -2.733, 7.741], [-9.728, -8.298, 7.829], [-3.93, -6.975, 7.85], [-7.846, -1.384, 7.867], [-5.922, -8.402, 7.899], [-1.963, -2.796, 7.904], [-7.764, -6.848, 8.048], [-4.112, -0.092, 9.606], [-4.02, -5.451, 9.752], [-9.836, -9.593, 9.853], [-5.804, -3.768, 9.872], [-5.997, -9.86, 9.913], [-7.798, -0.101, 9.946], [-2.156, -3.728, 10.155], [-9.333, -6.694, 10.392], [-7.819, -4.509, 10.995], [-6.869, -7.807, 10.983], [-4.963, -1.62, 11.226], [-4.752, -6.803, 11.682], [-2.04, -1.096, 11.737], [-6.977, -0.403, 12.251], [-8.368, -9.668, 12.35], [-4.186, -4.161, 12.291], [-5.136, -9.329, 12.722], [-10.179, -7.618, 12.768], [-7.826, -3.539, 13.119], [-7.223, -6.314, 13.222], [-1.977, -5.343, 13.682], [-2.407, -2.78, 13.922], [-5.0, -1.585, 13.925], [-10.574, -9.755, 14.029], [-6.675, -10.81, 14.307], [-8.013, -1.139, 14.57], [-6.09, -4.079, 14.754], [-4.493, -6.962, 14.534], [-6.741, -8.425, 15.129], [-9.322, -7.436, 15.487], [-8.542, -3.956, 15.844], [-3.673, -4.443, 15.793], [-9.018, -10.494, 16.05], [-2.68, -1.389, 16.447], [-6.503, -6.074, 16.796], [-4.172, -9.646, 16.316], [-5.665, -2.436, 17.063], [-8.063, -1.403, 17.44], [-6.493, -9.139, 17.906], [-9.032, -5.727, 17.81], [-3.766, -6.724, 17.863], [-9.199, -8.399, 18.519], [-4.125, -0.326, 18.492], [-2.737, -3.559, 18.637], [-5.158, -4.65, 19.04], [-7.619, -3.54, 19.302], [-10.55, -10.958, 19.333], [-1.686, -0.75, 19.628], [-6.733, -6.71, 19.981]]}}, {"contact_face": "(110)", "contact_strains_percent": [3.0, -3.1], "area_angstrom2": 87.0, "formula": "Ge56Ir16Si56Zr42", "electron_barrier_eV": 0.52, "hole_barrier_eV": 0.52, "interface_energy_J_per_m2": -0.23, "k_mesh": [6, 2, 1], "largest_force_eV_per_angstrom": 0.11, "relaxation_settled": true, "thickest_mixed_layer_angstrom": 2.0, "contact_atoms": 58, "contact_atoms_over_3.6_angstrom_from_the_semiconductors": 31, "structure_from_the_learned_potential": {"lattice_angstrom": [[0.0, 5.545, 0.0], [-15.682, 0.0, 0.0], [-6.53, 0.068, 40.419]], "species": ["Zr", "Zr", "Zr", "Zr", "Zr", "Zr", "Zr", "Zr", "Ir", "Ir", "Ir", "Ir", "Zr", "Zr", "Si", "Si", "Si", "Ge", "Ge", "Si", "Ge", "Ge", "Si", "Zr", "Ge", "Ge", "Si", "Ge", "Si", "Ge", "Si", "Ge", "Si", "Si", "Ge", "Si", "Si", "Ge", "Ge", "Si", "Si", "Si", "Si", "Ge", "Ge", "Ge", "Ge", "Si", "Si", "Si", "Si", "Ge", "Ge", "Ge", "Ge", "Si", "Si", "Si", "Si", "Ge", "Ge", "Ge", "Ge", "Si", "Si", "Si", "Si", "Ge", "Ge", "Ge", "Ge", "Si", "Si", "Si", "Si", "Ge", "Ge", "Ge", "Ge", "Si", "Si", "Si", "Si", "Ge", "Ge", "Ge", "Ge", "Si", "Si", "Si", "Si", "Ge", "Ge", "Ge", "Ge", "Ge", "Ge", "Ge", "Si", "Si", "Ge", "Si", "Si", "Si", "Ge", "Ge", "Si", "Si", "Ge", "Si", "Ge", "Si", "Ge", "Si", "Si", "Ge", "Si", "Ge", "Ge", "Zr", "Zr", "Ge", "Ge", "Ge", "Si", "Si", "Si", "Si", "Zr", "Ir", "Ge", "Ir", "Ir", "Ir", "Zr", "Zr", "Zr", "Zr", "Zr", "Zr", "Zr", "Zr", "Zr", "Zr", "Zr", "Zr", "Ir", "Ir", "Ir", "Ir", "Zr", "Zr", "Zr", "Zr", "Zr", "Zr", "Zr", "Zr", "Zr", "Zr", "Zr", "Zr", "Ir", "Ir", "Ir", "Ir", "Zr", "Zr", "Zr", "Zr"], "cartesian_positions_angstrom": [[-4.919, 4.712, -15.866], [-12.743, 1.863, -15.909], [-12.722, 4.635, -14.7], [-4.971, 1.958, -14.523], [-15.457, 0.365, -14.408], [-2.218, 3.473, -14.307], [-7.672, 3.478, -14.212], [-10.026, 0.468, -14.1], [-10.615, 3.086, -13.766], [-15.039, 3.113, -13.869], [-2.608, 0.611, -13.634], [-7.344, 0.708, -13.414], [-12.858, 1.813, -12.649], [-4.9, 4.794, -12.544], [-0.884, 1.823, -12.5], [-14.063, 4.636, -12.295], [-9.023, 2.23, -12.107], [-11.624, 4.662, -12.062], [-3.643, 2.332, -12.008], [-6.171, 2.258, -11.938], [-7.677, 4.405, -11.656], [-2.207, 4.615, -11.608], [-15.402, 0.434, -10.78], [-0.005, 3.274, -10.49], [-2.303, 1.685, -9.915], [-13.427, 1.676, -9.923], [-11.629, 0.092, -9.882], [-9.636, 1.424, -9.841], [-3.92, 5.43, -9.862], [-5.914, 1.295, -9.722], [-7.827, 5.456, -9.57], [-15.7, 4.294, -7.949], [-9.809, 2.77, -7.862], [-5.835, 2.748, -7.815], [-11.744, 4.206, -7.907], [-13.736, 2.846, -7.856], [-1.952, 2.821, -7.819], [-3.911, 4.173, -7.822], [-7.825, 4.063, -7.698], [-11.763, -0.007, -5.904], [-7.843, 0.015, -5.845], [-3.916, 0.005, -5.87], [0.009, 0.009, -5.915], [-13.714, 1.397, -5.907], [-9.818, 1.384, -5.891], [-5.866, 1.376, -5.861], [-1.954, 1.381, -5.888], [-9.802, 2.772, -3.921], [-5.881, 2.772, -3.921], [-1.96, 2.772, -3.921], [-13.722, 2.772, -3.921], [-11.762, 4.158, -3.921], [-7.841, 4.158, -3.921], [-3.921, 4.158, -3.921], [0.0, 4.158, -3.921], [-7.841, 0.0, -1.96], [-3.921, 0.0, -1.96], [0.0, 0.0, -1.96], [-11.762, 0.0, -1.96], [-9.802, 1.386, -1.96], [-5.881, 1.386, -1.96], [-1.96, 1.386, -1.96], [-13.722, 1.386, -1.96], [-5.881, 2.772, 0.0], [-1.96, 2.772, 0.0], [-13.722, 2.772, 0.0], [-9.802, 2.772, 0.0], [-7.841, 4.158, 0.0], [-3.921, 4.158, 0.0], [0.0, 4.158, 0.0], [-11.762, 4.158, 0.0], [-3.921, 0.0, 1.96], [0.0, 0.0, 1.96], [-11.762, 0.0, 1.96], [-7.841, 0.0, 1.96], [-5.881, 1.386, 1.96], [-1.96, 1.386, 1.96], [-13.722, 1.386, 1.96], [-9.802, 1.386, 1.96], [-1.96, 2.772, 3.921], [-13.722, 2.772, 3.921], [-9.802, 2.772, 3.921], [-5.881, 2.772, 3.921], [-3.921, 4.158, 3.921], [0.0, 4.158, 3.921], [-11.762, 4.158, 3.921], [-7.841, 4.158, 3.921], [0.001, -0.005, 5.895], [-11.763, -0.002, 5.887], [-7.853, -0.006, 5.895], [-3.925, 0.001, 5.878], [-1.956, 1.381, 5.882], [-13.721, 1.386, 5.888], [-9.805, 1.391, 5.893], [-5.892, 1.379, 5.873], [-3.928, 4.136, 7.823], [-15.677, 4.154, 7.87], [-11.761, 4.165, 7.855], [-1.959, 2.762, 7.846], [-5.904, 2.766, 7.828], [-7.862, 4.161, 7.873], [-13.719, 2.776, 7.852], [-9.81, 2.767, 7.869], [-3.952, 5.504, 9.787], [-5.912, 1.332, 9.751], [-1.97, 1.338, 9.791], [-11.763, 5.564, 9.81], [-15.638, 5.554, 9.846], [-13.693, 1.424, 9.836], [-7.892, 5.535, 9.86], [-9.827, 1.408, 9.854], [-5.946, 2.709, 11.692], [-3.979, 4.116, 11.753], [-1.894, 2.701, 11.806], [-13.546, 2.82, 11.831], [-7.878, 4.137, 11.819], [-9.889, 2.832, 11.808], [-11.73, 4.383, 11.865], [-15.613, 4.293, 11.908], [-2.259, 5.259, 13.647], [-15.417, 2.07, 13.7], [-6.276, 1.518, 13.718], [-10.262, 1.976, 14.028], [-2.426, 2.464, 14.203], [-12.738, 2.159, 14.164], [-7.754, 4.963, 14.126], [-4.886, 4.994, 14.183], [-15.292, 4.937, 14.406], [-11.556, 4.768, 14.654], [-6.144, 3.374, 15.436], [-4.114, 1.616, 15.675], [-13.714, 0.631, 15.748], [-9.349, 0.378, 15.772], [-1.112, 3.67, 15.927], [-8.749, 3.289, 16.2], [-0.986, 0.876, 16.42], [-14.128, 3.468, 16.38], [-6.561, 0.584, 16.352], [-3.675, 4.526, 16.591], [-11.473, 1.96, 16.692], [-11.452, 4.726, 17.972], [-3.565, 1.865, 18.38], [-8.738, 0.583, 18.5], [-0.781, 3.544, 18.575], [-14.203, 0.712, 18.499], [-6.438, 3.343, 18.406], [-1.225, 0.697, 19.136], [-9.166, 3.36, 18.954], [-5.976, 0.545, 18.99], [-13.675, 3.457, 19.084], [-3.664, 4.643, 19.78], [-11.434, 1.945, 19.808], [-0.342, 4.893, 21.364], [-8.233, 2.054, 21.195], [-6.921, 4.818, 21.208], [-14.678, 2.11, 21.294], [-5.103, 2.093, 21.227], [-12.94, 4.94, 21.312], [-2.122, 2.135, 21.334], [-10.016, 4.882, 21.252], [-3.585, 4.708, 22.692], [-11.47, 1.966, 22.773], [-1.295, 0.626, 23.572], [-9.185, 3.421, 23.465], [-5.884, 0.59, 23.393], [-13.705, 3.46, 23.572], [-0.806, 3.398, 24.049], [-8.688, 0.684, 24.009], [-6.403, 3.34, 23.931], [-14.243, 0.717, 24.133]]}, "structure_relaxed_in_r2scan": {"lattice_angstrom": [[0.0, 5.545, 0.0], [-15.682, 0.0, 0.0], [-6.458, 0.123, 40.308]], "species": ["Zr", "Zr", "Zr", "Zr", "Zr", "Zr", "Zr", "Zr", "Ir", "Ir", "Ir", "Ir", "Zr", "Zr", "Si", "Si", "Si", "Ge", "Ge", "Si", "Ge", "Ge", "Si", "Zr", "Ge", "Ge", "Si", "Ge", "Si", "Ge", "Si", "Ge", "Si", "Si", "Ge", "Si", "Si", "Ge", "Ge", "Si", "Si", "Si", "Si", "Ge", "Ge", "Ge", "Ge", "Si", "Si", "Si", "Si", "Ge", "Ge", "Ge", "Ge", "Si", "Si", "Si", "Si", "Ge", "Ge", "Ge", "Ge", "Si", "Si", "Si", "Si", "Ge", "Ge", "Ge", "Ge", "Si", "Si", "Si", "Si", "Ge", "Ge", "Ge", "Ge", "Si", "Si", "Si", "Si", "Ge", "Ge", "Ge", "Ge", "Si", "Si", "Si", "Si", "Ge", "Ge", "Ge", "Ge", "Ge", "Ge", "Ge", "Si", "Si", "Ge", "Si", "Si", "Si", "Ge", "Ge", "Si", "Si", "Ge", "Si", "Ge", "Si", "Ge", "Si", "Si", "Ge", "Si", "Ge", "Ge", "Zr", "Zr", "Ge", "Ge", "Ge", "Si", "Si", "Si", "Si", "Zr", "Ir", "Ge", "Ir", "Ir", "Ir", "Zr", "Zr", "Zr", "Zr", "Zr", "Zr", "Zr", "Zr", "Zr", "Zr", "Zr", "Zr", "Ir", "Ir", "Ir", "Ir", "Zr", "Zr", "Zr", "Zr", "Zr", "Zr", "Zr", "Zr", "Zr", "Zr", "Zr", "Zr", "Ir", "Ir", "Ir", "Ir", "Zr", "Zr", "Zr", "Zr"], "cartesian_positions_angstrom": [[-4.987, 4.778, -15.815], [-12.836, 1.844, -15.894], [-12.775, 4.586, -14.724], [-5.029, 1.979, -14.564], [-15.486, 0.406, -14.298], [-2.292, 3.494, -14.216], [-7.704, 3.46, -14.199], [-10.1, 0.452, -14.13], [-10.679, 3.038, -13.772], [-15.17, 3.119, -13.708], [-2.682, 0.595, -13.614], [-7.425, 0.676, -13.441], [-12.871, 1.819, -12.614], [-5.013, 4.825, -12.554], [-1.023, 1.772, -12.329], [-13.998, 4.581, -12.252], [-9.107, 2.19, -12.111], [-11.586, 4.69, -12.083], [-3.78, 2.362, -12.081], [-6.244, 2.239, -11.964], [-7.775, 4.375, -11.659], [-2.266, 4.634, -11.531], [-15.244, 0.43, -10.908], [-0.015, 3.31, -10.399], [-2.462, 1.891, -9.999], [-13.374, 1.69, -9.926], [-11.604, 0.056, -9.864], [-9.627, 1.421, -9.832], [-3.87, 5.474, -9.825], [-5.92, 1.296, -9.752], [-7.822, 5.447, -9.565], [-15.678, 4.371, -7.939], [-9.777, 2.761, -7.846], [-5.807, 2.726, -7.817], [-11.717, 4.197, -7.885], [-13.731, 2.862, -7.872], [-1.879, 2.829, -7.819], [-3.876, 4.162, -7.83], [-7.792, 4.058, -7.696], [-11.752, 0.001, -5.894], [-7.823, 0.007, -5.844], [-3.9, -0.005, -5.87], [0.025, 0.026, -5.88], [-13.704, 1.418, -5.919], [-9.802, 1.376, -5.884], [-5.85, 1.366, -5.858], [-1.944, 1.382, -5.892], [-9.802, 2.772, -3.921], [-5.881, 2.772, -3.921], [-1.96, 2.772, -3.921], [-13.722, 2.772, -3.921], [-11.762, 4.158, -3.921], [-7.841, 4.158, -3.921], [-3.921, 4.158, -3.921], [0.0, 4.158, -3.921], [-7.841, 0.0, -1.96], [-3.921, 0.0, -1.96], [0.0, 0.0, -1.96], [-11.762, 0.0, -1.96], [-9.802, 1.386, -1.96], [-5.881, 1.386, -1.96], [-1.96, 1.386, -1.96], [-13.722, 1.386, -1.96], [-5.881, 2.772, 0.0], [-1.96, 2.772, 0.0], [-13.722, 2.772, 0.0], [-9.802, 2.772, 0.0], [-7.841, 4.158, 0.0], [-3.921, 4.158, 0.0], [0.0, 4.158, 0.0], [-11.762, 4.158, 0.0], [-3.921, 0.0, 1.96], [0.0, 0.0, 1.96], [-11.762, 0.0, 1.96], [-7.841, 0.0, 1.96], [-5.881, 1.386, 1.96], [-1.96, 1.386, 1.96], [-13.722, 1.386, 1.96], [-9.802, 1.386, 1.96], [-1.96, 2.772, 3.921], [-13.722, 2.772, 3.921], [-9.802, 2.772, 3.921], [-5.881, 2.772, 3.921], [-3.921, 4.158, 3.921], [0.0, 4.158, 3.921], [-11.762, 4.158, 3.921], [-7.841, 4.158, 3.921], [0.006, -0.007, 5.896], [-11.759, -0.009, 5.892], [-7.849, -0.006, 5.892], [-3.919, -0.004, 5.879], [-1.953, 1.377, 5.874], [-13.717, 1.386, 5.893], [-9.804, 1.389, 5.892], [-5.888, 1.377, 5.87], [-3.921, 4.128, 7.821], [-15.673, 4.142, 7.867], [-11.753, 4.16, 7.866], [-1.954, 2.753, 7.839], [-5.896, 2.765, 7.82], [-7.851, 4.16, 7.865], [-13.711, 2.768, 7.867], [-9.796, 2.765, 7.866], [-3.952, 5.506, 9.774], [-5.899, 1.346, 9.744], [-1.972, 1.332, 9.783], [-11.74, 5.564, 9.814], [-15.642, 5.543, 9.835], [-13.69, 1.406, 9.85], [-7.859, 5.53, 9.849], [-9.794, 1.401, 9.846], [-5.9, 2.703, 11.687], [-3.948, 4.126, 11.746], [-1.876, 2.679, 11.797], [-13.472, 2.784, 11.836], [-7.833, 4.131, 11.817], [-9.849, 2.816, 11.798], [-11.688, 4.368, 11.862], [-15.565, 4.246, 11.879], [-2.268, 5.356, 13.614], [-15.443, 2.162, 13.719], [-6.315, 1.513, 13.717], [-10.274, 2.007, 14.038], [-2.456, 2.559, 14.19], [-12.752, 2.174, 14.169], [-7.723, 4.902, 14.132], [-4.84, 4.906, 14.204], [-15.303, 4.984, 14.378], [-11.527, 4.792, 14.646], [-6.133, 3.35, 15.504], [-4.121, 1.597, 15.567], [-13.737, 0.651, 15.764], [-9.307, 0.386, 15.76], [-1.137, 3.728, 15.913], [-8.793, 3.294, 16.204], [-1.016, 0.939, 16.388], [-14.127, 3.48, 16.343], [-6.55, 0.586, 16.33], [-3.674, 4.64, 16.69], [-11.477, 1.988, 16.681], [-11.491, 4.77, 17.925], [-3.625, 1.964, 18.315], [-8.779, 0.578, 18.477], [-0.828, 3.549, 18.54], [-14.23, 0.719, 18.464], [-6.481, 3.336, 18.423], [-1.294, 0.709, 19.068], [-9.232, 3.36, 18.945], [-6.006, 0.576, 18.973], [-13.688, 3.481, 19.034], [-3.718, 4.682, 19.739], [-11.476, 1.963, 19.751], [-0.309, 4.872, 21.284], [-8.199, 2.02, 21.197], [-6.967, 4.772, 21.164], [-14.736, 2.099, 21.234], [-5.154, 2.083, 21.153], [-12.963, 4.98, 21.272], [-2.126, 2.158, 21.264], [-10.017, 4.856, 21.212], [-3.593, 4.717, 22.628], [-11.475, 1.995, 22.704], [-1.311, 0.635, 23.465], [-9.207, 3.468, 23.437], [-5.878, 0.604, 23.393], [-13.698, 3.499, 23.486], [-0.808, 3.408, 23.952], [-8.691, 0.704, 23.96], [-6.398, 3.368, 23.903], [-14.22, 0.736, 24.028]]}}], "notes_on_the_results": {"notes": ["in all of its cells the two crystals have mixed, so the interface isn't abrupt: the barrier there is that of the mixed layer found, and not of the contact's own crystal and face, and the interface energy includes the heat of that reaction, as far as this thin cell and short search let it go", "the search could add or remove atoms at the chemical potentials given, as if from a reservoir, and the interface energy includes what that gained; had the two crystals been their only source, with pure elements left over, the same cells would give −0.36 J/m², or less if those elements reacted in turn"]}, "run_times": ["structure search with the learned potential PET-MAD, 6 runs (152 to 170 atoms): 766 to 1,394 s each on 16 vCPUs (AMD EPYC).", "r²SCAN relaxation in our DFT code, 4 runs (161 to 170 atoms): 254 to 470 s each on 16 vCPUs (AMD EPYC, Intel Xeon).", "r²SCAN single point in our DFT code (167 atoms): 2,335 s on 16 vCPUs (Intel Xeon).", "r²SCAN single point in our DFT code, 2 runs (161 to 162 atoms): 140 to 203 s each on 16 vCPUs (AMD EPYC).", "r²SCAN single point in our DFT code (170 atoms): 169 s on 60 vCPUs (Intel Xeon)."]}